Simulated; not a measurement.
{"series": "the passivants of one N vacancy (at N93, a vacancy of N) in a stack of Al₂O₃ on GaN(0001), by the passivant", "what_changes": "the passivant", "about": "These values are gathered from the members' own records, and the series may have further members that aren't given here. A pair of members is compared in the methods that have both. The methods disagree on it if two put it in opposite orders, each by more than any stated margin, and it's otherwise too close to tell if one is within that margin. Signs are counted likewise. A percentage is null where the mean size is within the margin. Agreement between methods doesn't show that they're right.", "quantities": [{"quantity": "the binding energy against the free atoms or radicals, in eV, with the Fermi level at mid-gap in GaN", "methods_and_checks": ["Plane-wave PAW DFT, with waves that fade out about a cutoff of 510 eV and end at 561, the one k-point (¼, ¼, ¼) and 0.01 eV of Gaussian smearing. The meta-GGA r²SCAN and the screened hybrid HSE06 each relaxed all the atoms, at a fixed lattice. The learned potential PET-MAD proposed the forms. Each defect is in its lowest held charge, and a group such as OH is whole unless a note says otherwise. A layer's band edges are calculated apart, in the same functional on a k-mesh, and lined up by the potential at its inner atoms. They are the bulk material's, and lack a thin layer's confinement, though a monolayer's are those of the lone sheet. A crystal's have r²SCAN's shift from spin–orbit coupling, which nothing else has, and a glass's lie in the tails of its bands. Against 10 measured activation energies of H₂'s reaction with dangling bonds and of the H's loss, with zero-point terms, HSE06 was 0.35 eV off on average (16% of their size). That missed our marks, but beat predicting no change between like cases. The others' mean misses were: HISS 0.36 eV (17%), r²SCAN 0.39 eV (18%). At the Si and Ge of a channel, its barriers counted from H₂ in the gas were on average 0.33 eV too low (21%), and its energies to free an H atom 0.48 eV too high (18%). Some of the measured barriers count from H₂ dissolved in the oxide, which could move that first error by 0.1 eV (6%) either way. Those are all in Si, SiGe, SiC or SiO₂, and no other material's, passivant's or step's energy was checked. r²SCAN's anharmonic X–H stretches were on average 2.6% from 12 measured ones, some of them on free surfaces. That failed our check, as it did no better between like cases than predicting no change. Against 10 measured levels of dangling bonds at Si and SiC under SiO₂, HSE06 was 0.58 eV off on average (28% of the gap). That failed our check, as it did no better between like cases than predicting no change. On Si its +1/0 levels were on average 0.31 eV too low (28%), and its 0/−1 levels 0.13 eV too high (12%). On SiC those of a C adatom over a second-layer C, which may not be the measured centre, were 2.01 eV too high (62%). On the hollow site, which was tried afterwards, its +1/0 level was 0.43 eV too low (13%), and its 0/−1 level 0.92 eV too high (28%). Against 46 measured levels of main-group defects in bulk crystals, placed in the middle of such stacks' channels, HSE06 gave a value for 43, and was 0.13 eV off on average (7% of the gap). That missed our marks, but beat predicting no change between like cases. Against 24 measured levels of transition metals placed likewise, HSE06 was 0.18 eV off on average (13% of the gap). That passed our check. Against 9 measured levels in insulators, which are less surely assigned, HSE06 gave a value for 7, and was 0.54 eV off on average (8% of the insulator's calculated gap), mostly too low. That missed our marks, but beat predicting no change between like cases. Against 36 measured valence offsets at insulators, HSE06 was 0.73 eV off on average (36% of their size), mostly too low. That missed our marks, but beat predicting no change between like cases. HSE06's isotropic hyperfine couplings were a median of 22% from 9 measured ones. That missed our marks, but beat predicting no change between like cases. For Al₂O₃ on GaN(0001), the HSE06 barrier for holes from GaN into amorphous Al₂O₃, at its (0001) face, is 0.65 eV (60%) under the median of 5 laboratories' measurements, which span 1.4 eV. For Al₂O₃ on GaN(0001), the HSE06 barrier for holes from GaN into amorphous Al₂O₃, at its (000-1) face, is 0.56 eV (28%) under one laboratory's measurement. For Al₂O₃ on GaN(0001), the HSE06 barrier for electrons from GaN into amorphous Al₂O₃, at its (0001) face, is 0.40 eV (18%) under one laboratory's measurement. On Al₂O₃ on GaN(0001): The disorder of so small a cell leaves a built-in field of about 0.9 V/nm in the film, in HSE06, which shifts its levels with depth. The Al₂O₃ has partly ordered, following the crystal, with its O in five planes, so it is no true glass, though its band edges are taken as the glass's."], "members": [{"member": "2 H", "note": "At mid-gap HSE06 has the charge +1 when bare, and +1 with the passivant. With the passivant: In charge 0 the atoms ended in different forms in HSE06 and r²SCAN, so part of their difference is one of structure.", "HSE06": 4.33, "HISS": 4.53, "r²SCAN": 4.58}, {"member": "F", "note": "At mid-gap HSE06 has the charge +1 when bare, and +2 with the passivant.", "HSE06": 5.07, "HISS": 5.34, "r²SCAN": 5.22}, {"member": "H", "note": "At mid-gap HSE06 has the charge +1 when bare, and +2 with the passivant. In HSE06's charge +4 the passivant has left the vacancy's neighbours, and bonds only to N123. That charge's energies and levels are those of the open vacancy with the passivant beside it. In HSE06's charge +3 the passivant has left the vacancy's neighbours, and bonds only to N123. That charge's energies and levels are those of the open vacancy with the passivant beside it. In HSE06's charge +2 the passivant is beyond a covalent bond's length from every atom of the stack.", "HSE06": 2.15, "HISS": 2.28, "r²SCAN": 2.1}, {"member": "O", "note": "At mid-gap HSE06 has the charge +1 when bare, and +1 with the passivant.", "HSE06": 7.89, "HISS": 8.16, "r²SCAN": 8.24}], "agreement": {"margin": 0.05, "all methods": {"on_each_member's_sign": {"agree": 4, "disagree": 0}, "on_each_pair's_order": {"agree": 6, "disagree": 0}}, "HISS against HSE06": {"on_each_member's_sign": {"agree": 4, "disagree": 0}, "on_each_pair's_order": {"agree": 6, "disagree": 0}, "mean_difference": 0.218, "mean_absolute_difference_as_percent_of_the_mean_size": 4.5, "mean_absolute_difference_in_changes_between_members_as_percent_of_their_mean_size": 2.7}, "r²SCAN against HSE06": {"on_each_member's_sign": {"agree": 4, "disagree": 0}, "on_each_pair's_order": {"agree": 6, "disagree": 0}, "mean_difference": 0.175, "mean_absolute_difference_as_percent_of_the_mean_size": 4.1, "mean_absolute_difference_in_changes_between_members_as_percent_of_their_mean_size": 7.2}}}, {"quantity": "the energy that passivation takes up, in eV, with atoms exchanged with their elements and the Fermi level at mid-gap in GaN", "methods_and_checks": ["Plane-wave PAW DFT, with waves that fade out about a cutoff of 510 eV and end at 561, the one k-point (¼, ¼, ¼) and 0.01 eV of Gaussian smearing. The meta-GGA r²SCAN and the screened hybrid HSE06 each relaxed all the atoms, at a fixed lattice. The learned potential PET-MAD proposed the forms. Each defect is in its lowest held charge, and a group such as OH is whole unless a note says otherwise. A layer's band edges are calculated apart, in the same functional on a k-mesh, and lined up by the potential at its inner atoms. They are the bulk material's, and lack a thin layer's confinement, though a monolayer's are those of the lone sheet. A crystal's have r²SCAN's shift from spin–orbit coupling, which nothing else has, and a glass's lie in the tails of its bands. Against 10 measured activation energies of H₂'s reaction with dangling bonds and of the H's loss, with zero-point terms, HSE06 was 0.35 eV off on average (16% of their size). That missed our marks, but beat predicting no change between like cases. The others' mean misses were: HISS 0.36 eV (17%), r²SCAN 0.39 eV (18%). At the Si and Ge of a channel, its barriers counted from H₂ in the gas were on average 0.33 eV too low (21%), and its energies to free an H atom 0.48 eV too high (18%). Some of the measured barriers count from H₂ dissolved in the oxide, which could move that first error by 0.1 eV (6%) either way. Those are all in Si, SiGe, SiC or SiO₂, and no other material's, passivant's or step's energy was checked. r²SCAN's anharmonic X–H stretches were on average 2.6% from 12 measured ones, some of them on free surfaces. That failed our check, as it did no better between like cases than predicting no change. Against 10 measured levels of dangling bonds at Si and SiC under SiO₂, HSE06 was 0.58 eV off on average (28% of the gap). That failed our check, as it did no better between like cases than predicting no change. On Si its +1/0 levels were on average 0.31 eV too low (28%), and its 0/−1 levels 0.13 eV too high (12%). On SiC those of a C adatom over a second-layer C, which may not be the measured centre, were 2.01 eV too high (62%). On the hollow site, which was tried afterwards, its +1/0 level was 0.43 eV too low (13%), and its 0/−1 level 0.92 eV too high (28%). Against 46 measured levels of main-group defects in bulk crystals, placed in the middle of such stacks' channels, HSE06 gave a value for 43, and was 0.13 eV off on average (7% of the gap). That missed our marks, but beat predicting no change between like cases. Against 24 measured levels of transition metals placed likewise, HSE06 was 0.18 eV off on average (13% of the gap). That passed our check. Against 9 measured levels in insulators, which are less surely assigned, HSE06 gave a value for 7, and was 0.54 eV off on average (8% of the insulator's calculated gap), mostly too low. That missed our marks, but beat predicting no change between like cases. Against 36 measured valence offsets at insulators, HSE06 was 0.73 eV off on average (36% of their size), mostly too low. That missed our marks, but beat predicting no change between like cases. HSE06's isotropic hyperfine couplings were a median of 22% from 9 measured ones. That missed our marks, but beat predicting no change between like cases. For Al₂O₃ on GaN(0001), the HSE06 barrier for holes from GaN into amorphous Al₂O₃, at its (0001) face, is 0.65 eV (60%) under the median of 5 laboratories' measurements, which span 1.4 eV. For Al₂O₃ on GaN(0001), the HSE06 barrier for holes from GaN into amorphous Al₂O₃, at its (000-1) face, is 0.56 eV (28%) under one laboratory's measurement. For Al₂O₃ on GaN(0001), the HSE06 barrier for electrons from GaN into amorphous Al₂O₃, at its (0001) face, is 0.40 eV (18%) under one laboratory's measurement. On Al₂O₃ on GaN(0001): The disorder of so small a cell leaves a built-in field of about 0.9 V/nm in the film, in HSE06, which shifts its levels with depth. The Al₂O₃ has partly ordered, following the crystal, with its O in five planes, so it is no true glass, though its band edges are taken as the glass's."], "members": [{"member": "2 H", "note": "At mid-gap HSE06 has the charge +1 when bare, and +1 with the passivant. With the passivant: In charge 0 the atoms ended in different forms in HSE06 and r²SCAN, so part of their difference is one of structure.", "HSE06": 0.2, "HISS": -0.01, "r²SCAN": 0.08}, {"member": "F", "note": "At mid-gap HSE06 has the charge +1 when bare, and +2 with the passivant.", "HSE06": -4.29, "HISS": -4.69, "r²SCAN": -4.36}, {"member": "H", "note": "At mid-gap HSE06 has the charge +1 when bare, and +2 with the passivant. In HSE06's charge +4 the passivant has left the vacancy's neighbours, and bonds only to N123. That charge's energies and levels are those of the open vacancy with the passivant beside it. In HSE06's charge +3 the passivant has left the vacancy's neighbours, and bonds only to N123. That charge's energies and levels are those of the open vacancy with the passivant beside it. In HSE06's charge +2 the passivant is beyond a covalent bond's length from every atom of the stack.", "HSE06": 0.11, "HISS": -0.01, "r²SCAN": 0.23}, {"member": "O", "note": "At mid-gap HSE06 has the charge +1 when bare, and +1 with the passivant.", "HSE06": -5.18, "HISS": -5.63, "r²SCAN": -5.41}], "agreement": {"margin": 0.05, "all methods": {"on_each_member's_sign": {"agree": 2, "disagree": 0, "too_close_to_tell": 2}, "on_each_pair's_order": {"agree": 5, "disagree": 1}}, "HISS against HSE06": {"on_each_member's_sign": {"agree": 2, "disagree": 0, "too_close_to_tell": 2}, "on_each_pair's_order": {"agree": 5, "disagree": 0, "too_close_to_tell": 1}, "mean_difference": -0.295, "mean_absolute_difference_as_percent_of_the_mean_size": 12.1, "mean_absolute_difference_in_changes_between_members_as_percent_of_their_mean_size": 5.7}, "r²SCAN against HSE06": {"on_each_member's_sign": {"agree": 4, "disagree": 0}, "on_each_pair's_order": {"agree": 5, "disagree": 1}, "mean_difference": -0.075, "mean_absolute_difference_as_percent_of_the_mean_size": 5.5, "mean_absolute_difference_in_changes_between_members_as_percent_of_their_mean_size": 5.4}}}, {"quantity": "the level +3/+2 with the passivant, in eV over the valence edge of GaN", "methods_and_checks": ["Plane-wave PAW DFT, with waves that fade out about a cutoff of 510 eV and end at 561, the one k-point (¼, ¼, ¼) and 0.01 eV of Gaussian smearing. The meta-GGA r²SCAN and the screened hybrid HSE06 each relaxed all the atoms, at a fixed lattice. The learned potential PET-MAD proposed the forms. Each defect is in its lowest held charge, and a group such as OH is whole unless a note says otherwise. A layer's band edges are calculated apart, in the same functional on a k-mesh, and lined up by the potential at its inner atoms. They are the bulk material's, and lack a thin layer's confinement, though a monolayer's are those of the lone sheet. A crystal's have r²SCAN's shift from spin–orbit coupling, which nothing else has, and a glass's lie in the tails of its bands. Against 10 measured activation energies of H₂'s reaction with dangling bonds and of the H's loss, with zero-point terms, HSE06 was 0.35 eV off on average (16% of their size). That missed our marks, but beat predicting no change between like cases. The others' mean misses were: HISS 0.36 eV (17%), r²SCAN 0.39 eV (18%). At the Si and Ge of a channel, its barriers counted from H₂ in the gas were on average 0.33 eV too low (21%), and its energies to free an H atom 0.48 eV too high (18%). Some of the measured barriers count from H₂ dissolved in the oxide, which could move that first error by 0.1 eV (6%) either way. Those are all in Si, SiGe, SiC or SiO₂, and no other material's, passivant's or step's energy was checked. r²SCAN's anharmonic X–H stretches were on average 2.6% from 12 measured ones, some of them on free surfaces. That failed our check, as it did no better between like cases than predicting no change. Against 10 measured levels of dangling bonds at Si and SiC under SiO₂, HSE06 was 0.58 eV off on average (28% of the gap). That failed our check, as it did no better between like cases than predicting no change. On Si its +1/0 levels were on average 0.31 eV too low (28%), and its 0/−1 levels 0.13 eV too high (12%). On SiC those of a C adatom over a second-layer C, which may not be the measured centre, were 2.01 eV too high (62%). On the hollow site, which was tried afterwards, its +1/0 level was 0.43 eV too low (13%), and its 0/−1 level 0.92 eV too high (28%). Against 46 measured levels of main-group defects in bulk crystals, placed in the middle of such stacks' channels, HSE06 gave a value for 43, and was 0.13 eV off on average (7% of the gap). That missed our marks, but beat predicting no change between like cases. Against 24 measured levels of transition metals placed likewise, HSE06 was 0.18 eV off on average (13% of the gap). That passed our check. Against 9 measured levels in insulators, which are less surely assigned, HSE06 gave a value for 7, and was 0.54 eV off on average (8% of the insulator's calculated gap), mostly too low. That missed our marks, but beat predicting no change between like cases. Against 36 measured valence offsets at insulators, HSE06 was 0.73 eV off on average (36% of their size), mostly too low. That missed our marks, but beat predicting no change between like cases. HSE06's isotropic hyperfine couplings were a median of 22% from 9 measured ones. That missed our marks, but beat predicting no change between like cases. For Al₂O₃ on GaN(0001), the HSE06 barrier for holes from GaN into amorphous Al₂O₃, at its (0001) face, is 0.65 eV (60%) under the median of 5 laboratories' measurements, which span 1.4 eV. For Al₂O₃ on GaN(0001), the HSE06 barrier for holes from GaN into amorphous Al₂O₃, at its (000-1) face, is 0.56 eV (28%) under one laboratory's measurement. For Al₂O₃ on GaN(0001), the HSE06 barrier for electrons from GaN into amorphous Al₂O₃, at its (0001) face, is 0.40 eV (18%) under one laboratory's measurement. On Al₂O₃ on GaN(0001): The disorder of so small a cell leaves a built-in field of about 0.9 V/nm in the film, in HSE06, which shifts its levels with depth. The Al₂O₃ has partly ordered, following the crystal, with its O in five planes, so it is no true glass, though its band edges are taken as the glass's."], "members": [{"member": "2 H", "note": "In HSE06 these two charges are never the lowest together. With the passivant: In charge 0 the atoms ended in different forms in HSE06 and r²SCAN, so part of their difference is one of structure.", "HSE06": 1.82, "HISS": 2.31, "TASK": 1.4, "r²SCAN": 1.18}, {"member": "H", "note": "In HSE06 these two charges are never the lowest together. In HSE06's charge +4 the passivant has left the vacancy's neighbours, and bonds only to N123. That charge's energies and levels are those of the open vacancy with the passivant beside it. In HSE06's charge +3 the passivant has left the vacancy's neighbours, and bonds only to N123. That charge's energies and levels are those of the open vacancy with the passivant beside it. In HSE06's charge +2 the passivant is beyond a covalent bond's length from every atom of the stack.", "HSE06": -0.98, "HISS": -0.71, "TASK": -1.81}], "agreement": {"margin": 0.05, "HISS against HSE06": {"on_each_member's_sign": {"agree": 2, "disagree": 0}, "on_each_pair's_order": {"agree": 1, "disagree": 0}, "mean_difference": 0.38, "mean_absolute_difference_as_percent_of_the_mean_size": 27.1, "mean_absolute_difference_in_changes_between_members_as_percent_of_their_mean_size": 7.9}, "TASK against HSE06": {"on_each_member's_sign": {"agree": 2, "disagree": 0}, "on_each_pair's_order": {"agree": 1, "disagree": 0}, "mean_difference": -0.625, "mean_absolute_difference_as_percent_of_the_mean_size": 44.6, "mean_absolute_difference_in_changes_between_members_as_percent_of_their_mean_size": 14.6}}}, {"quantity": "the level +2/+1 with the passivant, in eV over the valence edge of GaN", "methods_and_checks": ["Plane-wave PAW DFT, with waves that fade out about a cutoff of 510 eV and end at 561, the one k-point (¼, ¼, ¼) and 0.01 eV of Gaussian smearing. The meta-GGA r²SCAN and the screened hybrid HSE06 each relaxed all the atoms, at a fixed lattice. The learned potential PET-MAD proposed the forms. Each defect is in its lowest held charge, and a group such as OH is whole unless a note says otherwise. A layer's band edges are calculated apart, in the same functional on a k-mesh, and lined up by the potential at its inner atoms. They are the bulk material's, and lack a thin layer's confinement, though a monolayer's are those of the lone sheet. A crystal's have r²SCAN's shift from spin–orbit coupling, which nothing else has, and a glass's lie in the tails of its bands. Against 10 measured activation energies of H₂'s reaction with dangling bonds and of the H's loss, with zero-point terms, HSE06 was 0.35 eV off on average (16% of their size). That missed our marks, but beat predicting no change between like cases. The others' mean misses were: HISS 0.36 eV (17%), r²SCAN 0.39 eV (18%). At the Si and Ge of a channel, its barriers counted from H₂ in the gas were on average 0.33 eV too low (21%), and its energies to free an H atom 0.48 eV too high (18%). Some of the measured barriers count from H₂ dissolved in the oxide, which could move that first error by 0.1 eV (6%) either way. Those are all in Si, SiGe, SiC or SiO₂, and no other material's, passivant's or step's energy was checked. r²SCAN's anharmonic X–H stretches were on average 2.6% from 12 measured ones, some of them on free surfaces. That failed our check, as it did no better between like cases than predicting no change. Against 10 measured levels of dangling bonds at Si and SiC under SiO₂, HSE06 was 0.58 eV off on average (28% of the gap). That failed our check, as it did no better between like cases than predicting no change. On Si its +1/0 levels were on average 0.31 eV too low (28%), and its 0/−1 levels 0.13 eV too high (12%). On SiC those of a C adatom over a second-layer C, which may not be the measured centre, were 2.01 eV too high (62%). On the hollow site, which was tried afterwards, its +1/0 level was 0.43 eV too low (13%), and its 0/−1 level 0.92 eV too high (28%). Against 46 measured levels of main-group defects in bulk crystals, placed in the middle of such stacks' channels, HSE06 gave a value for 43, and was 0.13 eV off on average (7% of the gap). That missed our marks, but beat predicting no change between like cases. Against 24 measured levels of transition metals placed likewise, HSE06 was 0.18 eV off on average (13% of the gap). That passed our check. Against 9 measured levels in insulators, which are less surely assigned, HSE06 gave a value for 7, and was 0.54 eV off on average (8% of the insulator's calculated gap), mostly too low. That missed our marks, but beat predicting no change between like cases. Against 36 measured valence offsets at insulators, HSE06 was 0.73 eV off on average (36% of their size), mostly too low. That missed our marks, but beat predicting no change between like cases. HSE06's isotropic hyperfine couplings were a median of 22% from 9 measured ones. That missed our marks, but beat predicting no change between like cases. For Al₂O₃ on GaN(0001), the HSE06 barrier for holes from GaN into amorphous Al₂O₃, at its (0001) face, is 0.65 eV (60%) under the median of 5 laboratories' measurements, which span 1.4 eV. For Al₂O₃ on GaN(0001), the HSE06 barrier for holes from GaN into amorphous Al₂O₃, at its (000-1) face, is 0.56 eV (28%) under one laboratory's measurement. For Al₂O₃ on GaN(0001), the HSE06 barrier for electrons from GaN into amorphous Al₂O₃, at its (0001) face, is 0.40 eV (18%) under one laboratory's measurement. On Al₂O₃ on GaN(0001): The disorder of so small a cell leaves a built-in field of about 0.9 V/nm in the film, in HSE06, which shifts its levels with depth. The Al₂O₃ has partly ordered, following the crystal, with its O in five planes, so it is no true glass, though its band edges are taken as the glass's."], "members": [{"member": "2 H", "note": "In HSE06 these two charges are never the lowest together. With the passivant: In charge 0 the atoms ended in different forms in HSE06 and r²SCAN, so part of their difference is one of structure.", "HSE06": 0.0, "HISS": 0.26, "TASK": -0.72, "r²SCAN": -0.58}, {"member": "F", "note": "In HSE06 these two charges are never the lowest together.", "HSE06": 2.76, "HISS": 3.26, "TASK": 2.57, "r²SCAN": 2.15}, {"member": "H", "note": "In HSE06 these two charges are never the lowest together. In HSE06's charge +4 the passivant has left the vacancy's neighbours, and bonds only to N123. That charge's energies and levels are those of the open vacancy with the passivant beside it. In HSE06's charge +3 the passivant has left the vacancy's neighbours, and bonds only to N123. That charge's energies and levels are those of the open vacancy with the passivant beside it. In HSE06's charge +2 the passivant is beyond a covalent bond's length from every atom of the stack.", "HSE06": 2.4, "HISS": 2.89, "TASK": 2.01, "r²SCAN": 1.75}], "agreement": {"margin": 0.05, "HISS against HSE06": {"on_each_member's_sign": {"agree": 2, "disagree": 0, "too_close_to_tell": 1}, "on_each_pair's_order": {"agree": 3, "disagree": 0}, "mean_difference": 0.417, "mean_absolute_difference_as_percent_of_the_mean_size": 24.2, "mean_absolute_difference_in_changes_between_members_as_percent_of_their_mean_size": 8.7}, "TASK against HSE06": {"on_each_member's_sign": {"agree": 2, "disagree": 0, "too_close_to_tell": 1}, "on_each_pair's_order": {"agree": 3, "disagree": 0}, "mean_difference": -0.433, "mean_absolute_difference_as_percent_of_the_mean_size": 25.2, "mean_absolute_difference_in_changes_between_members_as_percent_of_their_mean_size": 19.2}, "r²SCAN against HSE06": {"on_each_member's_sign": {"agree": 2, "disagree": 0, "too_close_to_tell": 1}, "on_each_pair's_order": {"agree": 3, "disagree": 0}, "mean_difference": -0.613, "mean_absolute_difference_as_percent_of_the_mean_size": 35.7, "mean_absolute_difference_in_changes_between_members_as_percent_of_their_mean_size": 2.5}}}, {"quantity": "the level +1/0 with the passivant, in eV over the valence edge of GaN", "methods_and_checks": ["Plane-wave PAW DFT, with waves that fade out about a cutoff of 510 eV and end at 561, the one k-point (¼, ¼, ¼) and 0.01 eV of Gaussian smearing. The meta-GGA r²SCAN and the screened hybrid HSE06 each relaxed all the atoms, at a fixed lattice. The learned potential PET-MAD proposed the forms. Each defect is in its lowest held charge, and a group such as OH is whole unless a note says otherwise. A layer's band edges are calculated apart, in the same functional on a k-mesh, and lined up by the potential at its inner atoms. They are the bulk material's, and lack a thin layer's confinement, though a monolayer's are those of the lone sheet. A crystal's have r²SCAN's shift from spin–orbit coupling, which nothing else has, and a glass's lie in the tails of its bands. Against 10 measured activation energies of H₂'s reaction with dangling bonds and of the H's loss, with zero-point terms, HSE06 was 0.35 eV off on average (16% of their size). That missed our marks, but beat predicting no change between like cases. The others' mean misses were: HISS 0.36 eV (17%), r²SCAN 0.39 eV (18%). At the Si and Ge of a channel, its barriers counted from H₂ in the gas were on average 0.33 eV too low (21%), and its energies to free an H atom 0.48 eV too high (18%). Some of the measured barriers count from H₂ dissolved in the oxide, which could move that first error by 0.1 eV (6%) either way. Those are all in Si, SiGe, SiC or SiO₂, and no other material's, passivant's or step's energy was checked. r²SCAN's anharmonic X–H stretches were on average 2.6% from 12 measured ones, some of them on free surfaces. That failed our check, as it did no better between like cases than predicting no change. Against 10 measured levels of dangling bonds at Si and SiC under SiO₂, HSE06 was 0.58 eV off on average (28% of the gap). That failed our check, as it did no better between like cases than predicting no change. On Si its +1/0 levels were on average 0.31 eV too low (28%), and its 0/−1 levels 0.13 eV too high (12%). On SiC those of a C adatom over a second-layer C, which may not be the measured centre, were 2.01 eV too high (62%). On the hollow site, which was tried afterwards, its +1/0 level was 0.43 eV too low (13%), and its 0/−1 level 0.92 eV too high (28%). Against 46 measured levels of main-group defects in bulk crystals, placed in the middle of such stacks' channels, HSE06 gave a value for 43, and was 0.13 eV off on average (7% of the gap). That missed our marks, but beat predicting no change between like cases. Against 24 measured levels of transition metals placed likewise, HSE06 was 0.18 eV off on average (13% of the gap). That passed our check. Against 9 measured levels in insulators, which are less surely assigned, HSE06 gave a value for 7, and was 0.54 eV off on average (8% of the insulator's calculated gap), mostly too low. That missed our marks, but beat predicting no change between like cases. Against 36 measured valence offsets at insulators, HSE06 was 0.73 eV off on average (36% of their size), mostly too low. That missed our marks, but beat predicting no change between like cases. HSE06's isotropic hyperfine couplings were a median of 22% from 9 measured ones. That missed our marks, but beat predicting no change between like cases. For Al₂O₃ on GaN(0001), the HSE06 barrier for holes from GaN into amorphous Al₂O₃, at its (0001) face, is 0.65 eV (60%) under the median of 5 laboratories' measurements, which span 1.4 eV. For Al₂O₃ on GaN(0001), the HSE06 barrier for holes from GaN into amorphous Al₂O₃, at its (000-1) face, is 0.56 eV (28%) under one laboratory's measurement. For Al₂O₃ on GaN(0001), the HSE06 barrier for electrons from GaN into amorphous Al₂O₃, at its (0001) face, is 0.40 eV (18%) under one laboratory's measurement. On Al₂O₃ on GaN(0001): The disorder of so small a cell leaves a built-in field of about 0.9 V/nm in the film, in HSE06, which shifts its levels with depth. The Al₂O₃ has partly ordered, following the crystal, with its O in five planes, so it is no true glass, though its band edges are taken as the glass's."], "members": [{"member": "2 H", "note": "In HSE06 these two charges are never the lowest together. With the passivant: In charge 0 the atoms ended in different forms in HSE06 and r²SCAN, so part of their difference is one of structure.", "HSE06": 3.28, "HISS": 3.81, "TASK": 3.0, "r²SCAN": 2.66}, {"member": "F", "note": "In HSE06 these two charges are never the lowest together.", "HSE06": 2.4, "HISS": 2.9, "TASK": 2.1, "r²SCAN": 1.84}, {"member": "H", "note": "In HSE06 these two charges are never the lowest together. In HSE06's charge +4 the passivant has left the vacancy's neighbours, and bonds only to N123. That charge's energies and levels are those of the open vacancy with the passivant beside it. In HSE06's charge +3 the passivant has left the vacancy's neighbours, and bonds only to N123. That charge's energies and levels are those of the open vacancy with the passivant beside it. In HSE06's charge +2 the passivant is beyond a covalent bond's length from every atom of the stack.", "HSE06": 1.98, "HISS": 2.45, "TASK": 1.45, "r²SCAN": 1.41}], "agreement": {"margin": 0.05, "HISS against HSE06": {"on_each_member's_sign": {"agree": 3, "disagree": 0}, "on_each_pair's_order": {"agree": 3, "disagree": 0}, "mean_difference": 0.5, "mean_absolute_difference_as_percent_of_the_mean_size": 19.6, "mean_absolute_difference_in_changes_between_members_as_percent_of_their_mean_size": 4.6}, "TASK against HSE06": {"on_each_member's_sign": {"agree": 3, "disagree": 0}, "on_each_pair's_order": {"agree": 3, "disagree": 0}, "mean_difference": -0.37, "mean_absolute_difference_as_percent_of_the_mean_size": 14.5, "mean_absolute_difference_in_changes_between_members_as_percent_of_their_mean_size": 19.2}, "r²SCAN against HSE06": {"on_each_member's_sign": {"agree": 3, "disagree": 0}, "on_each_pair's_order": {"agree": 3, "disagree": 0}, "mean_difference": -0.583, "mean_absolute_difference_as_percent_of_the_mean_size": 22.8, "mean_absolute_difference_in_changes_between_members_as_percent_of_their_mean_size": 4.6}}}, {"quantity": "the level +2/0 with the passivant, in eV over the valence edge of GaN", "methods_and_checks": ["Plane-wave PAW DFT, with waves that fade out about a cutoff of 510 eV and end at 561, the one k-point (¼, ¼, ¼) and 0.01 eV of Gaussian smearing. The meta-GGA r²SCAN and the screened hybrid HSE06 each relaxed all the atoms, at a fixed lattice. The learned potential PET-MAD proposed the forms. Each defect is in its lowest held charge, and a group such as OH is whole unless a note says otherwise. A layer's band edges are calculated apart, in the same functional on a k-mesh, and lined up by the potential at its inner atoms. They are the bulk material's, and lack a thin layer's confinement, though a monolayer's are those of the lone sheet. A crystal's have r²SCAN's shift from spin–orbit coupling, which nothing else has, and a glass's lie in the tails of its bands. Against 10 measured activation energies of H₂'s reaction with dangling bonds and of the H's loss, with zero-point terms, HSE06 was 0.35 eV off on average (16% of their size). That missed our marks, but beat predicting no change between like cases. The others' mean misses were: HISS 0.36 eV (17%), r²SCAN 0.39 eV (18%). At the Si and Ge of a channel, its barriers counted from H₂ in the gas were on average 0.33 eV too low (21%), and its energies to free an H atom 0.48 eV too high (18%). Some of the measured barriers count from H₂ dissolved in the oxide, which could move that first error by 0.1 eV (6%) either way. Those are all in Si, SiGe, SiC or SiO₂, and no other material's, passivant's or step's energy was checked. r²SCAN's anharmonic X–H stretches were on average 2.6% from 12 measured ones, some of them on free surfaces. That failed our check, as it did no better between like cases than predicting no change. Against 10 measured levels of dangling bonds at Si and SiC under SiO₂, HSE06 was 0.58 eV off on average (28% of the gap). That failed our check, as it did no better between like cases than predicting no change. On Si its +1/0 levels were on average 0.31 eV too low (28%), and its 0/−1 levels 0.13 eV too high (12%). On SiC those of a C adatom over a second-layer C, which may not be the measured centre, were 2.01 eV too high (62%). On the hollow site, which was tried afterwards, its +1/0 level was 0.43 eV too low (13%), and its 0/−1 level 0.92 eV too high (28%). Against 46 measured levels of main-group defects in bulk crystals, placed in the middle of such stacks' channels, HSE06 gave a value for 43, and was 0.13 eV off on average (7% of the gap). That missed our marks, but beat predicting no change between like cases. Against 24 measured levels of transition metals placed likewise, HSE06 was 0.18 eV off on average (13% of the gap). That passed our check. Against 9 measured levels in insulators, which are less surely assigned, HSE06 gave a value for 7, and was 0.54 eV off on average (8% of the insulator's calculated gap), mostly too low. That missed our marks, but beat predicting no change between like cases. Against 36 measured valence offsets at insulators, HSE06 was 0.73 eV off on average (36% of their size), mostly too low. That missed our marks, but beat predicting no change between like cases. HSE06's isotropic hyperfine couplings were a median of 22% from 9 measured ones. That missed our marks, but beat predicting no change between like cases. For Al₂O₃ on GaN(0001), the HSE06 barrier for holes from GaN into amorphous Al₂O₃, at its (0001) face, is 0.65 eV (60%) under the median of 5 laboratories' measurements, which span 1.4 eV. For Al₂O₃ on GaN(0001), the HSE06 barrier for holes from GaN into amorphous Al₂O₃, at its (000-1) face, is 0.56 eV (28%) under one laboratory's measurement. For Al₂O₃ on GaN(0001), the HSE06 barrier for electrons from GaN into amorphous Al₂O₃, at its (0001) face, is 0.40 eV (18%) under one laboratory's measurement. On Al₂O₃ on GaN(0001): The disorder of so small a cell leaves a built-in field of about 0.9 V/nm in the film, in HSE06, which shifts its levels with depth. The Al₂O₃ has partly ordered, following the crystal, with its O in five planes, so it is no true glass, though its band edges are taken as the glass's."], "members": [{"member": "F", "HSE06": 2.58, "HISS": 3.08, "TASK": 2.34, "r²SCAN": 2.0}, {"member": "H", "note": "In HSE06's charge +4 the passivant has left the vacancy's neighbours, and bonds only to N123. That charge's energies and levels are those of the open vacancy with the passivant beside it. In HSE06's charge +3 the passivant has left the vacancy's neighbours, and bonds only to N123. That charge's energies and levels are those of the open vacancy with the passivant beside it. In HSE06's charge +2 the passivant is beyond a covalent bond's length from every atom of the stack.", "HSE06": 2.19, "HISS": 2.67, "TASK": 1.73, "r²SCAN": 1.58}], "agreement": {"margin": 0.05, "HISS against HSE06": {"on_each_member's_sign": {"agree": 2, "disagree": 0}, "on_each_pair's_order": {"agree": 1, "disagree": 0}, "mean_difference": 0.49, "mean_absolute_difference_as_percent_of_the_mean_size": 20.5, "mean_absolute_difference_in_changes_between_members_as_percent_of_their_mean_size": 5.1}, "TASK against HSE06": {"on_each_member's_sign": {"agree": 2, "disagree": 0}, "on_each_pair's_order": {"agree": 1, "disagree": 0}, "mean_difference": -0.35, "mean_absolute_difference_as_percent_of_the_mean_size": 14.7, "mean_absolute_difference_in_changes_between_members_as_percent_of_their_mean_size": 56.4}, "r²SCAN against HSE06": {"on_each_member's_sign": {"agree": 2, "disagree": 0}, "on_each_pair's_order": {"agree": 1, "disagree": 0}, "mean_difference": -0.595, "mean_absolute_difference_as_percent_of_the_mean_size": 24.9, "mean_absolute_difference_in_changes_between_members_as_percent_of_their_mean_size": 7.7}}}]}